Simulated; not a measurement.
{"formula": "PaHICl", "space_group": "R3m", "property": "optical response and colour of a metal", "method": {"name": "r²SCAN+rVV10", "program": "dft", "known_error": "In our tests on 21 metals, its reflectance near 633 nm missed the measured one by 4 percentage points in the median, but by 19 to 28 in copper, TiN and AuAl₂, and in an earlier test by 38 in VN."}, "notes": ["The spectrum is that of independent particles, without local fields or spin–orbit coupling. The free electrons' damping isn't calculated, but taken as 0.1 eV. The transitions between bands are smeared by 0.1 eV, and their lifetimes, which would smooth peaks and dips, are left out.", "A reflectance is a flat surface's at normal incidence, and the colour is that of its mirror reflection in daylight. They and ε are means over polarisations. The film is free-standing and has that mean ε, and the sunlight is AM1.5G. The sphere is far smaller than the wavelength, and a value for a range is a mean over photon energy. The dip is the lowest clear local minimum from 390 to 750 nm, and its place is only rough.", "These are the figures of the magnetic order that is given, and can change much with that order. The plasma energy and colour can be far off if the moments are false. Correlation, which makes the electrons of a narrow f band heavier, is left out, so the real plasma energies are probably lower. Local fields would change ε most for light polarised perpendicular to its layers. r²SCAN+rVV10 misplaces the f levels of Pa, so the transitions from or to them are unreliable.", "The remaining notes are on the crystal's structure and ground state.", "Few compounds of Pa have been made, so a missing competing phase is likelier than usual.", "A partly filled 5f shell has several states in r²SCAN, and a calculation can end in one that is up to 0.1 eV per atom above the lowest, with another gap and another ranking of the magnetic orders. In our tests, r²SCAN's volumes for metals with moments on uranium, plutonium or americium ran from 6% too small to 15% too large.", "The ground state's moments on protactinium are the spins alone, without the orbital moments that spin–orbit coupling brings. The real moments on protactinium, and their order, may be quite different, and in many such metals they vanish.", "DFT can miss strong correlation in the 5f bands of protactinium, so the real states at the Fermi level may be quite different.", "Without a U, r²SCAN+rVV10 can turn an insulating oxide or halide with moments into a metal.", "r²SCAN+rVV10 can give a metal moments that are too large, or that the real one lacks, and can choose the wrong order."], "caution": "Some of these results are doubtful; see the notes after them.", "structure": {"cell": {"a": 3.899, "c": 21.9}, "sites": [["Pa", "3a", 0, 0, 0], ["H", "3a", 0, 0, 0.3353], ["I", "3a", 0, 0, 0.7699], ["Cl", "3a", 0, 0, 0.5827]], "relaxed_in": "r²SCAN+rVV10", "starting_structure": "a calculated one from the Alexandria database"}, "values": {"unscreened_plasma_energy_of_free_electrons_eV": null, "polarisation_of_plasmon_and_onset": "none, as they are those of the mean ε", "lowest_plasmon_eV": null, "interband_onset_eV": null, "reflectance_percent": {"450 nm": 14, "550 nm": 11, "633 nm": 10, "650 nm": 10}, "permittivity_at_633_nm": {"ε1": 3.0, "ε2": 1.3}, "dip_in_reflectance": {"wavelength_nm": 590, "reflectance_percent": 8}, "interband_ε2": {"0.5 eV": 8.5, "0.75 eV": 9.4, "1 eV": 17, "1.25 eV": 4.9, "1.5 eV": 1.6, "2 eV": 1.2, "3 eV": 0.54, "5 eV": 3.5}, "colour_CIELAB": {"L*": 39, "a*": -2, "b*": -9, "C*": 9}, "sunlight_absorbed_by_an_opaque_piece_percent": 76, "daylight_through_a_10_nm_film_percent": 91, "width_of_hyperbolic_range_eV": 0.17, "absorption_of_a_small_sphere_in_water_um2_per_um3": {"400 to 700 nm": 3.5, "700 to 1350 nm": 13}, "mean_interband_ε2_from_800_to_2500_nm": 8.6}, "ground_state": {"method": "r²SCAN+rVV10", "program": "dft", "energy_above_hull_meV_per_atom": 11, "magnetic_order": "ferromagnetic", "kind_of_order_is_decided_in_this_method": false}, "notes_on_the_results": {"notes": ["In this method it is a semimetal, whose few free carriers depend on how the Fermi level is smeared. Their plasma energy comes out about 0.3 eV (0.3 across c and 0.0 along c), which is too rough to count as a value, and the plasmon gets none either.", "Up to 8 eV, the mean ε₂ of the transitions between bands has local peaks of 17 at 1.0 eV, 0.73 at 2.7 eV and 8.4 at 7.2 eV. It is already over 1 at 0.3 eV, the lowest energy that is looked at, so no onset is given. But it falls under 1 higher up. Counting only energies below 5 eV, it stays there longest from 2.05 eV, and that stretch ends at 3.74 eV.", "At 633 nm, depending on the polarisation, it reflects 7% across c and 14% along c, a contrast of 6 points by the unrounded values.", "Between 0.5 and 5 eV, a small sphere of it in water absorbs with its most prominent peak at 1.41 eV, where its cross-section for each volume is 36 μm² per μm³ and ε is −2.7 + 2.6i for the polarisation that absorbs most. The sphere's plasmon needs ε₁ near −3.5 and a small ε₂.", "From 1.24 eV to 1.41 eV the crystal is hyperbolic: ε₁ is negative for one polarisation and positive for another, and in both larger in size than ε₂. The loss matters least at 1.32 eV, where ε is −5.1 + 4.3i across c and 5.2 + 0.98i along c. Its lower end is set by the negative ε₁, and just beyond it ε is −7.8 + 7.9i across c. Its upper end is set by the negative ε₁, and just beyond it ε is −2.5 + 2.5i across c.", "The remaining notes are on the crystal's structure and ground state.", "The magnetic order is undecided, since the lowest states are too close to rank with confidence."]}, "run_times": {"this_property": ["r²SCAN+rVV10 single point with independent-particle optics (4 atoms, 2,704 k-points, 40 empty bands, k·p interpolation between the k-points, spin-polarised): 21 min on 16 vCPUs (Intel Xeon)."]}}